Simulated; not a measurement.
{"formula": "CsTl3Cl4", "space_group": "Cmmm", "property": "relaxed structure and formation energy", "method": {"name": "r²SCAN+rVV10", "program": "our DFT code"}, "notes": ["A learned potential took the relaxation's first steps, and DFT finished it. No distortion of lower symmetry was looked for, except any that an order of spins or orbitals brings, so the crystal may be unstable against one.", "The values with spin–orbit coupling rest on a further run, with no atom moved. All the others leave it out. In our tests on six compounds, our DFT code and VASP differed by 0.01 eV per atom on average in the coupling's effect on the formation energy.", "The hull is built from a list of measured and predicted phases of these elements, in the same method. Most of those were relaxed by a learned potential and then loosely by DFT, which in a few left the potential's cell as it was.", "Without spin–orbit coupling, which lowers free atoms of Tl, Pb, Bi and Po, the cohesive energy is too high.", "A label such as Tl1 counts that element's sites, in the structure's order.", "The formation energy is relative to bcc Cs, hcp Tl and Cl₂ molecules.", "Our list of phases has no other structure of this formula, so none was compared.", "Without spin–orbit coupling, the gap in r²SCAN+rVV10 of a halide of Tl or Pb is typically about 10% too narrow.", "With spin–orbit coupling a gap in r²SCAN+rVV10 is usually too narrow, so it needn't be nearer the real one than the gap without."], "values": {"formation_energy_eV_per_atom": -1.445, "energy_above_hull_meV_per_atom": 51, "cohesive_energy_eV_per_atom": 3.08, "band_gap_eV": 3.1, "gap_is_direct": true, "least_direct_gap_eV": 3.1, "density_g_per_cm3": 5.36, "volume_Å3_per_atom": 34.37, "magnetic_order": "none", "formation_energy_with_spin_orbit_eV_per_atom": -1.378, "band_gap_with_spin_orbit_eV": 2.78, "least_direct_gap_with_spin_orbit_eV": 2.78, "dimensions_of_bonding": 3, "is_polar": false, "nearest_neighbours_Å": {"Tl–Cl": 3.16, "Cs–Cl": 3.34}, "neighbours": {"Cs": "6 Cl (2 at 3.34 and 4 at 3.35 Å) [CsCl₆ octahedron, angles 87 to 93°]", "Tl1": "6 Cl at 3.16 Å [TlCl₆ octahedron, angles 86 to 94°]", "Tl2": "6 Cl at 3.25 Å [TlCl₆ octahedron, angles 87 to 93°]", "Cl1": "4 Tl (2 at 3.16 and 2 at 3.25 Å) and 2 Cs at 3.35 Å", "Cl2": "5 Tl (1 at 3.16 and 4 at 3.25 Å) and 1 Cs at 3.34 Å"}, "lowest_mixture_of_other_formulas": [{"formula": "TlCl", "space_group": "Pm-3m", "share_of_atoms": 0.75, "formation_energy_eV_per_atom": -1.214, "structure_is_from": "the Materials Project"}, {"formula": "CsCl", "space_group": "Pm-3m", "share_of_atoms": 0.25, "formation_energy_eV_per_atom": -2.341, "structure_is_from": "the Materials Project"}], "energy_above_that_mixture_meV_per_atom": 51}, "structure": {"cell": {"a": 9.188, "b": 13.001, "c": 4.603}, "sites": [["Cs", "2a", 0, 0, 0], ["Tl", "2b", 0.5, 0, 0], ["Tl", "4f", 0.25, 0.25, 0.5], ["Cl", "4h", 0.2645, 0, 0.5], ["Cl", "4i", 0, 0.2567, 0]], "relaxed_in": "r²SCAN+rVV10", "before_relaxation": {"source": "a calculated one from the Alexandria database", "space_group": "Cmmm", "cell": {"a": 9.395, "b": 13.28, "c": 4.703}, "sites": [["Cs", "2a", 0, 0, 0], ["Tl", "2b", 0.5, 0, 0], ["Tl", "4f", 0.25, 0.25, 0.5], ["Cl", "4h", 0.2628, 0, 0.5], ["Cl", "4i", 0, 0.2556, 0]]}}, "notes_on_the_results": {"notes": ["Through its 6 Cl, Tl1 shares edges with 10 Tl. Through its 6 Cl, Tl2 shares edges with 8 Tl, and corners with 6 Tl (Tl–Cl–Tl 175 to 177°). That count leaves out Cs.", "The relaxed crystal is itself among the listed phases, one from Alexandria.", "No moments survive from a start with parallel spins.", "The band gap is direct, at the zone-boundary point k = (0, 1, 0.5). The valence bands are as high at Γ, to within 0.01 eV. Here k is in the reciprocal axes of the conventional cell."], "on_the_method": {"known_error": "On compounds with a large volume per atom in our tests, it missed measured formation enthalpies by 0.06 eV per atom and volumes by 1.7% on average. Its competing phases and elements may have used any of our builds. Put on one zero, their energies agreed within 0.13 meV per atom in nine of ten, but about one magnetic run in fifty ended in another state."}}, "run_times": {"relaxation_and_ground_state": ["The learned potential PET-MAD, first guess at the structure, which DFT may not use (8 atoms): 11 s on 4 vCPUs (Intel Xeon).", "Our DFT code, r²SCAN+rVV10 single point, 2 runs (8 atoms, 32 k-points): 10 s and 13 s (spin-polarised) on 4 vCPUs (Intel Xeon).", "Our DFT code, r²SCAN+rVV10 relaxation (8 atoms, 32 k-points, 5 steps): 14 s on 4 vCPUs (Intel Xeon).", "Our DFT code, r²SCAN+rVV10 relaxation (8 atoms, 128 k-points, 4 steps): 9 s on 16 vCPUs (Intel Xeon).", "Our DFT code, r²SCAN+rVV10 single point with band energies, 3 runs (8 atoms, 32 k-points): from 7 s (bands at 26 k-points) to 16 s (bands at 63 k-points) on 4 vCPUs (Intel Xeon), summing to 34 s.", "Our DFT code, r²SCAN+rVV10+SOC single point with band energies, 2 runs (8 atoms, 32 k-points): 4 s (bands at 9 k-points) and 10 s (with a search for the band edges over many further k-points) on 16 vCPUs.", "Together these used 12 vCPU-minutes."]}}